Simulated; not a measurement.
{"material": "amorphous C₆₄H₃₆ at 2.627 g/cm³", "family": "covalent amorphous films", "design": {"base": "C", "second": "H", "second_percent": 36, "third": null, "third_percent": 0, "fourth": null, "fourth_percent": 0, "packing": 100}, "nominal_atomic_percent": {"C": 64.0, "H": 36.0}, "method": "One cell of this glass, which learned potentials quenched from the melt and DFT then relaxed. One cell's values scatter about the glass's. Springs hindered gas molecules from forming while it was hot, and where there is Si they also hinder any O from bonding to C or H. The density is an input. So fast a quench leaves far more dangling bonds than a real film has, and the composition may really crystallise or unmix. VASP then calculated the cells in r²SCAN+rVV10 at one k-point, without spin. A cell counts as relaxed if no force is over 0.15 eV/Å. A learned potential proposes how the ions follow a strain or a field, and directions in which it slides are pinned. That can leave one cell's modulus a fifth too high. The moduli are Voigt's averages, an upper bound. Neighbours are counted within 0.4 Å of the sum of their covalent radii but not across four-membered rings, and their means are over the atoms other than hydrogen. The mean bond length averages each kind of bond's median, and leaves out bonds to hydrogen. The formation energy is from the elements' crystals and molecules, whose runs had their own cutoff and k-meshes, with no correction. The electrons' responses are plain r²SCAN's. The spectrum is of independent electrons on a finer mesh, with the empty bands raised by HSE06's shift. The index is at 633 nm, from ε∞ in a finite field, with that spectrum's dispersion. A defect's absorption can pull a cell's index below √ε∞.", "check_against_measurements": {"summary": "Against measurements on deposited films, at their measured densities, this method's mean error, and its root-mean-square error in a change, were: Young's modulus 15% high and 31% (9 cases, and 4 with no value); index 31% high and 76% (10 cases, and 7 with no value); dielectric constant κ 4% low and 23% (13 cases, and 1 with no value). Over amorphous materials of all sorts, they were 1% high and 2% for 50 bond lengths, and 1% high and 13% for 53 coordination numbers. The index did no better than predicting no change. No formation energy or thermal conductivity was compared.", "properties": {"Young's modulus": {"bar": "missed, with an error in a change of 31%, against a bar of 22% and 143% for predicting no change", "least_change_taken_as_resolved": "37%"}, "dielectric constant κ": {"bar": "missed, with an error in a change of 23%, against a bar of 15% and 40% for predicting no change", "least_change_taken_as_resolved": "27%"}, "mean bond length": {"bar": "missed, with an error in a change of 2.7% among films, against a bar of 2% and 22% for predicting no change", "least_change_taken_as_resolved": "4%"}, "mean coordination number": {"bar": "missed, with an error in a change of 13% (15% among films), against a bar of 10% and 69% for predicting no change", "least_change_taken_as_resolved": "17%"}}, "failed": {"refractive index": "an error in a change of 76%, against a bar of 3.5% and 18% for predicting no change"}}, "atoms_in_the_cell": {"C": 85, "H": 48}, "density_g_per_cm3": 2.627, "youngs_modulus_gpa": 440.76, "mean_coordination": 3.741, "mean_bond_length_angstrom": 1.497, "formation_energy_ev_per_atom": 0.289, "pressure_gpa": 31.564, "bulk_modulus_gpa": 305.731, "shear_modulus_gpa": 174.943, "hse06_gap_between_levels_at_gamma_ev": 0.6, "failures": ["It gave no response to a field. The electrons didn't reach self-consistency."], "structure_from_the_learned_potential": {"cubic_cell_side_angstrom": 8.776, "positions_angstrom": {"C": [[8.716, 0.095, 5.992], [6.45, 1.189, 0.091], [1.269, 8.175, 6.113], [4.705, 4.787, 1.024], [8.591, 4.3, 0.049], [0.548, 3.958, 7.588], [3.552, 6.963, 6.473], [0.058, 1.289, 6.858], [8.317, 3.551, 6.518], [1.444, 2.845, 8.127], [5.62, 2.525, 5.832], [1.033, 1.518, 7.72], [3.02, 1.735, 2.456], [4.908, 0.31, 6.705], [4.355, 3.576, 1.725], [7.118, 4.497, 6.3], [4.595, 1.757, 6.643], [2.799, 6.051, 1.801], [3.429, 7.871, 0.162], [8.251, 2.869, 4.241], [1.674, 3.03, 0.867], [2.763, 7.614, 1.474], [8.315, 0.373, 4.549], [6.794, 1.703, 5.817], [2.377, 5.605, 8.165], [3.89, 1.796, 0.251], [7.484, 8.325, 6.614], [5.527, 6.059, 7.861], [4.974, 6.752, 2.562], [3.173, 2.67, 1.304], [6.286, 0.249, 6.077], [7.522, 4.296, 2.578], [1.85, 5.517, 0.775], [4.645, 4.775, 5.816], [3.234, 4.053, 5.766], [0.244, 4.757, 2.374], [2.141, 0.664, 4.24], [4.255, 5.864, 1.762], [7.535, 1.638, 4.533], [4.383, 2.54, 7.838], [2.42, 5.709, 3.147], [0.68, 8.629, 0.589], [0.172, 7.55, 8.315], [5.145, 3.673, 7.767], [6.529, 6.858, 8.36], [1.465, 7.872, 7.531], [3.411, 3.008, 4.641], [2.057, 5.041, 5.796], [2.772, 6.263, 5.441], [5.248, 1.469, 0.935], [0.949, 4.692, 4.843], [5.566, 2.64, 1.864], [7.231, 3.923, 3.962], [6.023, 8.382, 4.827], [7.576, 3.259, 0.334], [0.932, 4.36, 1.093], [2.471, 2.086, 3.817], [7.285, 5.056, 4.919], [3.874, 8.318, 5.857], [4.268, 7.135, 3.723], [7.178, 2.317, 8.257], [0.372, 3.373, 5.288], [2.752, 7.045, 7.804], [1.433, 8.056, 1.645], [4.438, 2.105, 5.144], [8.615, 5.713, 4.898], [3.133, 6.373, 4.123], [0.825, 7.86, 2.917], [7.211, 8.169, 4.049], [2.441, 0.25, 5.637], [5.709, 3.865, 6.411], [6.841, 6.605, 0.998], [6.134, 7.283, 2.069], [5.153, 4.842, 8.553], [7.054, 3.139, 1.707], [7.725, 2.217, 6.875], [4.871, 6.125, 6.535], [6.79, 8.444, 2.647], [1.658, 0.404, 8.334], [4.733, 8.014, 4.655], [1.385, 4.694, 3.404], [3.114, 0.534, 8.566], [7.584, 7.589, 7.707], [0.734, 0.376, 3.658], [1.377, 5.147, 7.148]], "H": [[8.632, 7.428, 2.763], [0.226, 6.586, 8.753], [6.273, 0.392, 8.206], [3.933, 1.186, 2.64], [0.086, 5.816, 2.223], [7.59, 2.261, 2.098], [4.938, 8.658, 7.678], [6.513, 5.771, 4.653], [5.066, 0.551, 1.478], [6.226, 3.514, 3.991], [5.512, 2.281, 2.889], [1.405, 7.173, 3.511], [1.157, 2.669, 5.531], [7.16, 0.758, 0.776], [4.585, 1.243, 4.523], [2.434, 1.154, 6.233], [3.397, 8.05, 2.246], [4.126, 3.966, 2.695], [3.25, 4.977, 8.085], [1.072, 2.262, 1.357], [2.332, 0.99, 2.065], [8.701, 0.566, 0.892], [2.436, 2.965, 7.709], [8.099, 5.255, 8.727], [7.203, 5.302, 7.007], [1.513, 2.515, 3.685], [1.279, 7.278, 5.506], [5.569, 6.653, 5.9], [4.882, 4.962, 4.768], [6.906, 5.155, 2.426], [4.479, 7.642, 0.266], [7.503, 7.146, 4.121], [8.739, 6.324, 4.038], [2.783, 0.016, 3.657], [3.894, 3.619, 3.9], [0.553, 1.129, 2.894], [0.021, 2.721, 3.319], [1.138, 6.328, 0.886], [7.881, 6.799, 1.184], [3.318, 0.59, 7.526], [1.887, 3.783, 3.151], [6.115, 0.507, 2.697], [8.621, 6.372, 5.748], [6.663, 5.555, 1.087], [0.649, 5.929, 7.036], [7.623, 8.752, 2.042], [6.776, 1.561, 3.77], [3.14, 3.491, 6.663]]}}, "structure_relaxed_by_dft": {"cubic_cell_side_angstrom": 8.776, "positions_angstrom": {"C": [[8.717, 0.087, 5.983], [6.464, 1.187, 0.096], [1.27, 8.175, 6.116], [4.703, 4.785, 1.042], [8.584, 4.312, 0.047], [0.537, 3.962, 7.589], [3.553, 6.965, 6.482], [0.055, 1.283, 6.844], [8.312, 3.562, 6.515], [1.426, 2.838, 8.128], [5.623, 2.525, 5.844], [1.026, 1.512, 7.706], [3.024, 1.747, 2.473], [4.933, 0.305, 6.719], [4.369, 3.567, 1.739], [7.116, 4.516, 6.291], [4.613, 1.757, 6.648], [2.781, 6.08, 1.795], [3.429, 7.874, 0.166], [8.245, 2.868, 4.239], [1.667, 3.023, 0.873], [2.756, 7.64, 1.476], [8.317, 0.369, 4.539], [6.804, 1.705, 5.822], [2.361, 5.606, 8.157], [3.885, 1.792, 0.257], [7.485, 8.305, 6.604], [5.512, 6.066, 7.871], [4.968, 6.75, 2.579], [3.175, 2.669, 1.306], [6.306, 0.26, 6.08], [7.519, 4.282, 2.576], [1.834, 5.516, 0.77], [4.642, 4.775, 5.823], [3.227, 4.054, 5.772], [0.243, 4.753, 2.372], [2.143, 0.663, 4.243], [4.227, 5.855, 1.802], [7.534, 1.638, 4.532], [4.384, 2.556, 7.846], [2.432, 5.701, 3.136], [0.677, 8.665, 0.585], [0.164, 7.551, 8.32], [5.142, 3.687, 7.784], [6.523, 6.861, 8.37], [1.46, 7.877, 7.539], [3.407, 3.015, 4.653], [2.048, 5.036, 5.794], [2.758, 6.269, 5.436], [5.238, 1.452, 0.927], [0.949, 4.69, 4.834], [5.571, 2.622, 1.866], [7.221, 3.923, 3.959], [6.035, 8.371, 4.831], [7.577, 3.259, 0.339], [0.924, 4.354, 1.09], [2.467, 2.092, 3.832], [7.278, 5.064, 4.906], [3.887, 8.313, 5.867], [4.253, 7.156, 3.722], [7.201, 2.309, 8.263], [0.368, 3.377, 5.282], [2.747, 7.044, 7.808], [1.448, 8.094, 1.635], [4.428, 2.108, 5.169], [8.611, 5.716, 4.862], [3.133, 6.38, 4.129], [0.817, 7.86, 2.897], [7.226, 8.17, 4.04], [2.449, 0.247, 5.642], [5.709, 3.879, 6.421], [6.842, 6.597, 1.002], [6.113, 7.294, 2.06], [5.155, 4.855, 8.579], [7.062, 3.116, 1.712], [7.734, 2.226, 6.873], [4.862, 6.123, 6.545], [6.782, 8.452, 2.633], [1.664, 0.409, 8.319], [4.746, 8.024, 4.664], [1.391, 4.685, 3.395], [3.12, 0.532, 8.557], [7.583, 7.574, 7.707], [0.741, 0.374, 3.652], [1.362, 5.149, 7.14]], "H": [[8.614, 7.465, 2.711], [0.22, 6.594, 8.759], [6.33, 0.378, 8.213], [3.946, 1.21, 2.675], [0.077, 5.809, 2.22], [7.591, 2.228, 2.098], [4.968, 8.658, 7.695], [6.503, 5.782, 4.643], [5.058, 0.522, 1.456], [6.211, 3.521, 3.995], [5.51, 2.258, 2.89], [1.376, 7.165, 3.495], [1.153, 2.679, 5.54], [7.149, 0.787, 0.823], [4.57, 1.245, 4.544], [2.456, 1.156, 6.229], [3.395, 8.018, 2.285], [4.151, 3.936, 2.719], [3.214, 4.953, 8.064], [1.083, 2.251, 1.378], [2.358, 0.984, 2.087], [8.726, 0.62, 0.923], [2.42, 2.915, 7.699], [8.096, 5.269, 8.734], [7.212, 5.333, 6.983], [1.509, 2.523, 3.703], [1.285, 7.273, 5.511], [5.567, 6.643, 5.911], [4.88, 4.969, 4.777], [6.896, 5.137, 2.407], [4.48, 7.648, 0.274], [7.533, 7.154, 4.093], [8.726, 6.289, 3.974], [2.796, 0.033, 3.661], [3.903, 3.608, 3.907], [0.563, 1.132, 2.887], [0.016, 2.714, 3.316], [1.119, 6.297, 0.882], [7.879, 6.805, 1.193], [3.342, 0.563, 7.525], [1.915, 3.786, 3.135], [6.131, 0.529, 2.688], [8.628, 6.413, 5.683], [6.679, 5.545, 1.084], [0.621, 5.925, 7.021], [7.624, 8.722, 2.024], [6.768, 1.559, 3.773], [3.154, 3.49, 6.676]]}}, "run_times": ["melt and quenches on learned NEPs in LAMMPS, and an anneal on PET-MAD-S 1.6, 6 runs (133 to 134 atoms): 6,106 to 14,783 s each on 4 vCPUs (AMD EPYC, Intel Xeon).", "r²SCAN+rVV10 relaxation in VASP, 6 runs (133 to 134 atoms): 438 to 1,426 s each on 16 vCPUs (AMD EPYC).", "r²SCAN response to a field in VASP, with no result: 3,350 s on 16 vCPUs (AMD EPYC).", "r²SCAN+rVV10 elastic constants in VASP, 6 runs (133 to 134 atoms): 497 to 913 s each on 16 vCPUs (AMD EPYC, Intel Xeon).", "HSE06 levels in VASP, 4 runs (133 to 134 atoms): 68 to 508 s each on 16 vCPUs (AMD EPYC, Intel Xeon).", "r²SCAN optical spectrum in VASP, 4 runs (133 to 134 atoms): 348 to 500 s each on 16 vCPUs (AMD EPYC).", "r²SCAN response to a field in VASP, 3 runs (133 to 134 atoms): 622 to 1,525 s each on 16 vCPUs (AMD EPYC).", "r²SCAN+rVV10 force constants in VASP, 3 runs (133 to 134 atoms): 327 to 660 s each on 16 vCPUs (AMD EPYC, Intel Xeon)."]}